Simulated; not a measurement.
{"material": "amorphous Si₀.₈Sc₀.₂O₁.₉ on 4H-SiC", "family": "amorphous insulators on GaN and silicon carbide", "design": {"channel": "4H-SiC", "host": "Si", "guest": "Sc", "share": 0.2, "nitrogen": 0}, "what": "band alignment of amorphous Si₀.₈Sc₀.₂O₁.₉ on 4H-SiC(0001)", "method": "The line-up is the mean of 10 stacks in r²SCAN, and the insulator's edges are the median of 6 vibrating cells in dielectric-dependent PBE0. All were quenched with the learned potential PET-MAD. The channel's edges are HSE06's, with spin–orbit coupling. The code is our DFT code, but for the channel's lattice and spin–orbit shift and the permittivity, which are VASP's. The interfaces are abrupt, with no interlayer. A stack has a gap if r²SCAN gives it over 0.3 eV at its one k-point. The others are averaged in, and the barriers are unsound if they are the majority. The optical permittivity is from r²SCAN in VASP.", "check_against_measurements": {"summary": "Barriers for holes were compared with 18 photoemission values from three groups, mostly of simple oxides on GaN. A change of insulator within one group's values was 0.63 eV off, against 1.03 eV for predicting no change, but among the metal oxides alone it was hardly better than predicting no change. Barriers for electrons failed the same check (1.6 eV off, no better than no change), and oxynitrides, the interface's own dipole and the other properties are unchecked.", "properties": {"barrier for holes": {"bar": "missed, with an error in a change of 0.63 eV, where 0.5 was allowed and predicting no change gives 1.03", "least_change_taken_as_resolved": "0.65 eV"}}, "failed": {"barrier for electrons": "an error in a change of 1.63 eV, against a bar of 0.50 and 1.60 for predicting no change"}}, "known_limit": "Against 12 measured cases on GaN and SiC, ten of this method's conduction edges were within about 0.8 eV, as often high as low. MgO's was about 3 eV too low, and that of an oxide of Al and Ti 1.5 eV too high. So a change in the barrier for electrons between insulators was no better than predicting none.", "caveats": ["By our own rule, a cell is partly crystallised if its cations' strongest Bragg peak is over half a perfect crystal's. Glassy ones have 0.15 to 0.4 of it, and some lie between.", "The hybrid's gaps of these glasses can miss those of real films by about 2 eV either way. Silica's is 9.9 eV against a measured 8.9 (Afanas'ev and Stesmans, 2000), and MgO's barriers on GaN are 2.3 eV for holes and 0.1 for electrons, against a measured 1.2 and 2.8 (Supardan and colleagues, 2019)."], "against_photoemission": "This very pair wasn't compared. In the check's SiO₂ on 4H-SiC, the insulator's conduction edge over the channel's valence edge is 0.13 eV above one group's measured value, and the barrier for holes is 0.88 eV above one group's measured value. This design may miss by another amount.", "percent_of_stacks_with_a_gap": 90.0, "channel_gap_ev": 3.137, "values": {"electron_barrier_ev": 2.886, "hole_barrier_ev": 3.03, "insulator_gap_ev": 9.053, "density_g_cm3": 2.397, "optical_permittivity": 2.375}, "standard_errors_of_sampling": {"electron_barrier_ev": 0.29, "hole_barrier_ev": 0.269, "insulator_gap_ev": 0.151, "density_g_cm3": 0.025, "optical_permittivity": 0.021}, "partly_crystallised_but_counted_with_the_rest": {"stacks": "0 of 10", "cells_of_the_glass": "0 of 6"}, "definitions": "The barrier for holes is the channel's valence edge less the insulator's, and that for electrons is the insulator's conduction edge less the channel's. By our own rule, the glass's valence edge passes over one filled level for every 20 anions, which in oxides usually puts it 0.2 to 0.7 eV under the highest, and with nitrogen can put it further. Its conduction edge passes over up to as many empty levels that are spread over fewer than ten atoms.", "run_times": ["r²SCAN and HSE06 on the channel's crystal in our DFT code (8 atoms): 8 s on 16 vCPUs (Intel Xeon).", "melt, quench and vibrations of the glass with PET-MAD, 6 runs (116 atoms): 1,742 to 3,213 s each on 4 vCPUs (AMD EPYC, Intel Xeon).", "r²SCAN relaxation of the glass in our DFT code, 6 runs (116 atoms): 104 to 599 s each on 16 vCPUs (AMD EPYC, Intel Xeon).", "levels of the glass in our DFT code, once with HSE06 and twice with dielectric-dependent PBE0, 6 runs (116 atoms): 260 to 508 s each on 16 vCPUs (AMD EPYC, Intel Xeon).", "melt and quench of the insulator on the channel with PET-MAD, 10 runs (296 atoms): 792 to 1,860 s each on 16 vCPUs (AMD EPYC, Intel Xeon).", "r²SCAN relaxation of the stack in our DFT code, 10 runs (392 atoms): 234 to 524 s each on 16 vCPUs (AMD EPYC, Intel Xeon)."]}